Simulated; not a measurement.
{"formula": "Ba2Pt4ZnSn3", "space_group": "P-4m2", "property": "relaxed structure and formation energy", "method": {"name": "r²SCAN", "program": "our DFT code", "known_error": "On alloys and other crystals with few anions or none in our tests, it missed measured formation enthalpies by 0.05 eV per atom and volumes by 1.5% on average. Its competing phases and elements may have used any of our builds. Put on one zero, their energies agreed within 0.13 meV per atom in nine of ten, but about one magnetic run in fifty ended in another state."}, "notes": ["A learned potential took the relaxation's first steps, and DFT finished it. No distortion of lower symmetry was looked for, except any that an order of spins or orbitals brings, so the crystal may be unstable against one.", "The values with spin–orbit coupling rest on a further run, with no atom moved. All the others leave it out. In our tests on six compounds, our DFT code and VASP differed by 0.01 eV per atom on average in the coupling's effect on the formation energy.", "The hull is built from a list of measured and predicted phases of these elements, in the same method. Most of those were relaxed by a learned potential and then loosely by DFT, which in a few left the potential's cell as it was.", "In our tests the cohesive energies of 22 transition metals missed by 0.4 eV per atom on average, and a compound carries its elements' errors in proportion.", "The states at the Fermi level are averaged over about 0.1 eV.", "A label such as Pt1 counts that element's sites, in the structure's order.", "The formation energy is relative to bcc Ba, fcc Pt, hcp Zn and grey Sn.", "Our list of phases has no other structure of this formula, so none was compared.", "r²SCAN puts grey tin, the reference for Sn, about 0.1 eV per atom too far below white tin, the metal (against the real difference in Mehl et al., arXiv:2010.07168). So a metal's formation energy can be about 0.1 eV too high for each Sn atom, as our fit to measured intermetallics also finds, with a wide scatter. That changes its energy above the hull only where elemental Sn is a competing phase."], "values": {"formation_energy_eV_per_atom": -0.811, "energy_above_hull_meV_per_atom": 39, "cohesive_energy_eV_per_atom": 4.62, "band_gap_eV": 0.0, "states_at_fermi_level_per_eV_per_atom": 0.52, "unenhanced_sommerfeld_coefficient_mJ_per_K2_per_mol_of_atoms": 1.23, "density_g_per_cm3": 10.4, "volume_Å3_per_atom": 23.58, "magnetic_order": "none", "formation_energy_with_spin_orbit_eV_per_atom": -0.779, "band_gap_with_spin_orbit_eV": 0.0, "states_at_fermi_level_with_spin_orbit_per_eV_per_atom": 0.51, "dimensions_of_bonding": 3, "is_polar": false, "nearest_neighbours_Å": {"Pt–Sn": 2.68, "Pt–Zn": 2.68, "Ba–Zn": 3.53}, "neighbours": {"Ba": "2 Zn at 3.53 Å, 6 Sn (2 at 3.53 and 4 at 3.61 Å) and 8 Pt (4 at 3.55 and 4 at 3.61 Å) [1 more Sn at 3.93 Å]", "Pt1 and Pt2": "4 Sn at 2.70 Å, 4 Pt at 3.35 Å and 4 Ba at 3.55 Å", "Pt3": "2 Zn at 2.68 Å, 3 Sn (2 at 2.68 and 1 at 2.71 Å) and 4 Ba at 3.61 Å", "Zn": "4 Pt at 2.68 Å, 4 Sn at 3.35 Å and 4 Ba at 3.53 Å", "Sn1": "4 Pt at 2.68 Å, 4 Zn at 3.35 Å and 4 Ba at 3.53 Å", "Sn2": "5 Pt (4 at 2.70 and 1 at 2.71 Å) and 4 Ba at 3.61 Å [1 more Ba at 3.93 Å]"}, "lowest_mixture_of_other_formulas": [{"formula": "BaPt2Sn2", "space_group": "P2_1/m", "share_of_atoms": 0.5, "formation_energy_eV_per_atom": -0.869, "structure_is_from": "OQMD"}, {"formula": "BaPtSn", "space_group": "P2_13", "share_of_atoms": 0.3, "formation_energy_eV_per_atom": -0.963, "structure_is_by_analogy": true}, {"formula": "PtZn", "space_group": "P4/mmm", "share_of_atoms": 0.2, "formation_energy_eV_per_atom": -0.632, "structure_is_from": "the Materials Project"}], "energy_above_that_mixture_meV_per_atom": 39}, "structure": {"cell": {"a": 4.735, "c": 10.52}, "sites": [["Ba", "2g", 0, 0.5, 0.2515], ["Pt", "1a", 0, 0, 0], ["Pt", "1b", 0.5, 0.5, 0], ["Pt", "2g", 0, 0.5, 0.6198], ["Zn", "1c", 0.5, 0.5, 0.5], ["Sn", "1d", 0, 0, 0.5], ["Sn", "2g", 0, 0.5, 0.8774]], "relaxed_in": "r²SCAN", "before_relaxation": {"source": "a calculated one from the Alexandria database", "space_group": "P-4m2", "cell": {"a": 4.776, "c": 10.597}, "sites": [["Ba", "2g", 0, 0.5, 0.2514], ["Pt", "1a", 0, 0, 0], ["Pt", "1b", 0.5, 0.5, 0], ["Pt", "2g", 0, 0.5, 0.6201], ["Zn", "1c", 0.5, 0.5, 0.5], ["Sn", "1d", 0, 0, 0.5], ["Sn", "2g", 0, 0.5, 0.8775]]}}, "notes_on_the_results": {"notes": ["No lower state came from starting with parallel or opposed spins."]}, "run_times": {"relaxation_and_ground_state": ["The learned potential PET-MAD, first guess at the structure, which DFT may not use (10 atoms): 11 s on 4 vCPUs (AMD EPYC).", "Our DFT code, r²SCAN single point, 11 runs: from 12 s (10 atoms, 128 k-points, light settings) to 43 s (10 atoms, 128 k-points, spin-polarised, light settings) on 4 vCPUs (AMD EPYC), summing to 5.0 min.", "Our DFT code, r²SCAN single point (20 atoms, 64 k-points, spin-polarised, light settings): 35 s on 16 vCPUs (Intel Xeon).", "Our DFT code, r²SCAN relaxation, 2 runs (10 atoms, 5 steps): 14 s (192 k-points) and 20 s (384 k-points) on 16 vCPUs (AMD EPYC).", "Our DFT code, r²SCAN single point with band energies (10 atoms, 196 k-points, bands at 121 k-points): 21 s on 16 vCPUs (AMD EPYC).", "Our DFT code, r²SCAN single point with density of states (10 atoms, 72 k-points, 576-point k-mesh for the density of states): 28 s on 4 vCPUs (AMD EPYC).", "Our DFT code, r²SCAN+SOC single point with density of states (10 atoms, 72 k-points, 576-point k-mesh for the density of states): 29 s on 16 vCPUs (AMD EPYC).", "Together these used 54 vCPU-minutes."]}}